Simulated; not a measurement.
{"formula": "KNa2Mg2H7", "space_group": "I4/mmm", "property": "spin–orbit splittings at the band edges", "method": {"name": "r²SCAN with spin–orbit coupling", "program": "dft", "known_error": "In our tests on 11 semiconductors with no atom heavier than tellurium, r²SCAN's split-off energies were typically 5% under the measured ones (in Carrier and Wei, arXiv:cond-mat/0403409), while its gaps are usually too narrow, and its spin splittings have had only one test against measurement (Sakano et al., arXiv:1205.3005)."}, "notes": ["The bands, and so the gap, were made self-consistent with spin–orbit coupling, with no atom moved.", "The crystal has an inversion, which with time reversal keeps every level twofold, so no band's spins are split.", "Coordinates of k are in the reciprocal axes of the conventional cell.", "The remaining notes are on the crystal's structure and ground state.", "The gap in r²SCAN+rVV10 is typically 20 to 30% too narrow, by our tests."], "structure": {"cell": {"a": 3.87, "c": 19.88}, "sites": [["K", "2a", 0, 0, 0], ["Na", "4e", 0, 0, 0.1885], ["Mg", "4e", 0, 0, 0.3973], ["H", "2b", 0, 0, 0.5], ["H", "4e", 0, 0, 0.2998], ["H", "8g", 0, 0.5, 0.1018]], "relaxed_in": "r²SCAN+rVV10", "starting_structure": "a calculated one, made by putting other elements into a structure from the Materials Project or the Crystallography Open Database and relaxing it with the learned potential PET-OMat"}, "values": {"r²SCAN_gap_without_the_coupling_eV": 3.96, "r²SCAN_gap_with_the_coupling_eV": 3.96, "valence_top_at": "near k = (0.33, 0, 1)", "conduction_bottom_at": "near k = (0.37, 0.37, 1)", "valence_spin_splitting_meV": 0, "valence_spin_splitting_coefficient_α_eV_Å": 0, "conduction_spin_splitting_meV": 0, "conduction_spin_splitting_coefficient_α_eV_Å": 0}, "ground_state": {"method": "r²SCAN+rVV10", "program": "dft", "energy_above_hull_meV_per_atom": 14, "magnetic_order": "none"}, "notes_on_the_results": {"notes": ["Without the coupling, neither edge is a threefold level that lies clear of the other bands, so no split-off energy is given."]}, "run_times": {"this_property": ["r²SCAN single point, 2 runs (12 atoms): 5 s (72 k-points) and 13 s (256 k-points) on 4 vCPUs.", "r²SCAN single point with band energies, 3 runs (12 atoms, 72 k-points): from 6 s (bands at 23 k-points) to 8 s (bands at 60 k-points) on 4 vCPUs, summing to 20 s.", "r²SCAN+SOC single point with band energies (12 atoms, 72 k-points, with a search for the band edges over many further k-points): 5 s on 16 vCPUs (AMD EPYC).", "Together these used 3.9 vCPU-minutes."]}}